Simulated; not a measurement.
{"formula": "Ag2TeSe2S", "space_group": "Cc", "property": "second-order optical susceptibility", "method": {"name": "r²SCAN perturbation theory to third order, for the electrons at low frequency with the ions held, on the structure from r²SCAN+rVV10", "program": "The DFT code, with our own scripts for the figures over directions", "known_error": "In our tests on CdTe, ZnGeP₂, GaAs and ZnO, whose gaps in r²SCAN are under 1.5 eV, the largest entries were 1.2, 1.2, 1.35 and 3.2 times those measured with infrared light (ZnO's by Zu et al., arXiv:2304.14532), and a smaller entry was far rougher."}, "notes": ["The response has local fields but no excitons, and keeps r²SCAN's own gap, which is about 0.8 eV on its k-mesh, though a mesh can miss the band edges.", "d is half of χ⁽²⁾, in Voigt's notation with x along a, y along b and z normal to both. Symmetry, and Kleinman's at low frequency, gives the entries that aren't listed, and all change sign in the inverted crystal.", "A powder's d is Kurtz and Perry's root mean square over orientations, which ignores phase matching. The largest d is a size, without its sign.", "The values leave out spin–orbit coupling.", "The remaining notes are on the crystal's structure and ground state.", "r²SCAN+rVV10 puts Cu's and Ag's filled d levels too high, so such a compound's gap is typically 0.6 to 1.1 eV too narrow, and can close."], "caution": "The crystal's structure or ground state is in some doubt; see the notes after the results.", "values": {"powder_d_pm_per_V": 220, "largest_d_with_pump_and_harmonic_polarised_alike_pm_per_V": 504, "light_polarised_for_that_d": "at θ = 34° from z and φ = 180° from x", "d_pm_per_V": {"d13": -286, "d33": 182, "d31": 98.6, "d32": 46.7, "d11": 32.5, "d12": -5.74}, "refractive_indices_for_light_polarised": {"at θ = 17° from z and φ = 0° from x": 3.506, "along b": 3.713, "at θ = 73° from z and φ = 180° from x": 3.75}, "miller_ratio_pm_per_V": 0.116}, "structure": {"cell": {"a": 6.983, "b": 11.809, "c": 7.485, "beta": 113.1}, "sites": [["Ag", "4a", 0, 0.0753, 0], ["Ag", "4a", 0.0238, 0.2635, 0.5099], ["Te", "4a", 0.4996, 0.0958, 0.4971], ["Se", "4a", 0.2488, 0.3889, 0.8168], ["Se", "4a", 0.2507, 0.0569, 0.7851], ["S", "4a", 0.2896, 0.2554, 0.3453]], "relaxed_in": "r²SCAN+rVV10", "starting_structure": "a calculated one from the Open Quantum Materials Database"}, "ground_state": {"method": "r²SCAN+rVV10", "program": "dft", "energy_above_hull_meV_per_atom": 3, "magnetic_order": "none"}, "notes_on_the_results": {"notes": ["Miller's ratio is the powder's d over the cube of the mean linear susceptibility. The run bounds its own numerical error at 1.14 pm/V in an entry of d.", "The remaining notes are on the crystal's structure and ground state.", "The crystal's relaxation moved far from the starting structure."]}, "run_times": {"this_property": ["r²SCAN DFPT Raman tensors and χ⁽²⁾ with their ground state (12 atoms, 48 k-points, 448-point k-mesh for the density and further k-points of its own for the field's response): 25 min on 16 vCPUs (Intel Xeon)."]}}